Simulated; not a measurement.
{"formula": "CuGeO3", "space_group": "Pmma", "property": "the electronic permittivity and Born charges in a chosen functional, on the same structure", "method": {"name": "the electrons' response, starting from the crystal as relaxed in r²SCAN+U+rVV10 (U = 3 eV on Cu)", "program": "our DFT code", "settings": {"functional": "pbesol"}, "run_in": "PBEsol", "as_run": ["Our DFT code calculated the response to a field by perturbation theory in PBEsol, on the structure from r²SCAN+U+rVV10, in its magnetic order."], "by_quantity": ["birefringence: PBEsol, on the structure from r²SCAN+U+rVV10, of the electrons alone, at long wavelengths; in size", "electronic permittivity: PBEsol, on the structure from r²SCAN+U+rVV10", "refractive index: PBEsol, on the structure from r²SCAN+U+rVV10, of the electrons alone, at long wavelengths"], "in_general": "Perturbation theory in the chosen functional, with no U, gives the electrons' response to a uniform field, with local fields and exchange and correlation. The structure and magnetic order stay the ground state's, so a difference between functionals is the electrons' alone. Against about 20 crystals' measurements, the mean permittivity in PBEsol was typically 10% high, in r²SCAN 4% high and in HSE06 2% off, more at narrow gaps. Our DFT code, or in a repeat VASP, gives the permittivity and the Born charges, and our own scripts impose the crystal's symmetry and the charges' sum rule, and take square roots for the indices."}, "values": {"electronic_permittivity_in_PBEsol": 6.12, "refractive_index_in_PBEsol": 2.475, "birefringence_in_PBEsol": 0.726}, "structure": {"cell": {"a": 8.215, "b": 2.947, "c": 4.806}, "sites": [["Cu", "2a", 0, 0, 0], ["Ge", "2f", 0.25, 0.5, 0.437], ["O", "2e", 0.25, 0, 0.6448], ["O", "4j", 0.0779, 0.5, 0.2247]], "relaxed_in": "r²SCAN+U+rVV10 (U = 3 eV on Cu)", "starting_structure": "a measured one from the Crystallography Open Database"}, "notes_on_the_results": {"notes": ["Our DFT code calculated the response to a field by perturbation theory in PBEsol, on the structure from r²SCAN+U+rVV10, in its magnetic order.", "Electronic permittivity ε∞, with the ions held: 5.02 along a, 8.54 along b and 4.82 along c, with a mean of 6.12. Well below the gap and above the vibrations, the mean gives a refractive index of 2.475, and the birefringence is 0.726.", "Born charges in e, as means over directions: Cu +1.75 (principal values +1.14, +1.80 and +2.31), Ge +3.45 (principal values +2.93, +3.55 and +3.88), O1 −1.92 (principal values −2.68, −1.67 and −1.41), O2 −1.64 (principal values −2.30, −1.59 and −1.04)."]}, "run_times": {"this_calculation": ["Our DFT code, PBEsol single point, 2 runs (20 atoms, 72 k-points, spin-polarised): 15 to 18 s each on 4 vCPUs (AMD EPYC).", "Our DFT code, PBEsol DFPT permittivity and Born charges with their ground state (20 atoms, 72 k-points, 288-point k-mesh for the field's response in a reduced basis, spin-polarised): 5.0 min on 16 vCPUs (AMD EPYC).", "Together these used 82 vCPU-minutes."]}}